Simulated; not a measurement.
{"formula": "LiAgPdBr6", "space_group": "P-31c", "property": "Bader charges", "method": {"name": "r²SCAN+rVV10, with Bader's analysis of the density", "program": "our DFT code", "known_error": "In our tests on over 100 crystals, our DFT code's and VASP's mean charges of an element differed by 0.01 e in the median, and by about 0.3 e at most, in perchlorates, where our DFT code's match a calculation with all the electrons."}, "notes": ["A Bader charge is not an oxidation state: in a salt it's usually smaller, and in an alloy it also counts how the atoms share the space.", "Our own script averages the atoms' charges, and gives any maximum of the density on a bond between two like atoms of a non-metal or metalloid to those atoms.", "The remaining notes are on the crystal's structure and ground state.", "r²SCAN+rVV10 puts Cu's and Ag's filled d levels too high, so such a compound's gap is typically 1 to 2 eV too narrow, and can close."], "values": {"mean_charges_e": {"Li": 0.9, "Ag": 0.61, "Pd": 0.7, "Br": -0.37}, "mean_basin_volumes_Å3": {"Li": 3.6, "Ag": 18.9, "Pd": 14.4, "Br": 31.3}}, "structure": {"cell": {"a": 6.556, "c": 12.067}, "sites": [["Li", "2c", "1/3", "2/3", 0.25], ["Ag", "2b", 0, 0, 0], ["Pd", "2d", "2/3", "1/3", 0.25], ["Br", "12i", 0.0187, 0.3606, 0.6297]], "relaxed_in": "r²SCAN+rVV10", "starting_structure": "a calculated one from the Alexandria database"}, "ground_state": {"method": "r²SCAN+rVV10", "program": "our DFT code", "energy_above_hull_meV_per_atom": 15, "magnetic_order": "none"}, "run_times": {"this_property": ["Our DFT code, r²SCAN+rVV10 single point with Bader charges (18 atoms, 108 k-points): 14 s on 16 vCPUs (Intel Xeon)."]}}